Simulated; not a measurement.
{"formula": "K2Al2H2O3", "space_group": "C2/m", "property": "refractive index and optical absorption", "method": {"name": "r²SCAN by independent particles, moved to HSE06's gap, without excitons, local fields, phonons or spin–orbit coupling", "program": "dft", "known_error": "In our tests on 54 crystals with direct gaps over 1.2 eV, it missed the refractive index measured below the gap by 3% on average, while Abbe numbers were about a quarter too high, and absorption near the edge was often only half the measured."}, "notes": ["The onsets share the error of HSE06's gap. In our tests on 19 crystals other than halides to which it gave over 6 eV, HSE06 missed the measured gap, mostly an edge of absorption, by 0.65 eV on average, and was usually too narrow.", "Coordinates of k are in the reciprocal axes of the conventional cell.", "The remaining notes are on the crystal's structure and ground state.", "The gap in r²SCAN is typically 20 to 30% too narrow, by our tests."], "values": {"refractive_index_at_long_wavelengths": 1.57, "electronic_permittivity": 2.45, "refractive_index_at_589_nm": 1.58, "refractive_index_at_589_nm_by_polarisation": {"perpendicular to the bc plane": 1.57, "along b": 1.58, "along c": 1.6}, "birefringence_at_long_wavelengths": 0.024, "birefringence_at_589_nm": 0.026, "abbe_number": 46, "onset_of_direct_absorption_at_1_per_μm_eV": 6.62, "onset_above_band_gap_eV": 0.41, "onset_of_direct_absorption_at_10_per_μm_eV": 7.01, "direct_absorption_at_589_nm_per_μm": 0, "efficiency_of_an_ideal_solar_cell_0.5_μm_thick_by_direct_absorption_percent": 0.0}, "structure": {"cell": {"a": 11.254, "b": 8.117, "c": 6.041, "beta": 91.21}, "sites": [["K", "4i", 0.1077, 0, 0.755], ["K", "4i", 0.3519, 0, 0.3138], ["Al", "8j", 0.126, 0.2955, 0.1558], ["O", "4e", 0.25, 0.25, 0], ["O", "4g", 0, 0.2429, 0], ["O", "4i", 0.3741, 0, 0.756], ["H", "8j", 0.1295, 0.182, 0.3827]], "relaxed_in": "r²SCAN", "starting_structure": "a guess, made by putting other elements into another crystal's structure, and relaxing or resizing it with learned potentials"}, "ground_state": {"method": "r²SCAN", "program": "dft", "energy_above_hull_meV_per_atom": 0, "magnetic_order": "none"}, "notes_on_the_results": {"notes": ["Every transition is moved up by 0.79 eV, which makes the least direct gap 6.38 eV, as in HSE06. The band gap in HSE06 is 6.21 eV, and without phonons nothing is absorbed between the two.", "The transition across r²SCAN's least direct gap, at a point near k = (0.96, 0, 0.17), is weak: its Kane energy 2|p|²/m is 0.15 eV, as a mean over polarisations. The first transition at that point whose mean Kane energy is 1 eV or more lies 0.49 eV higher.", "Some polarisation reaches 1 per μm at 6.47 eV, and at 6.76 eV all of them do, a spread of 0.30 eV. The first polarisation lies along b and the last along c, 90° apart.", "Up to 13 eV, the mean ε₂, smoothed by 0.1 eV, has a peak of 2.8 at 8.7 eV."]}, "run_times": {"this_property": ["HSE06 single point with band energies (18 atoms, 3×3×3 k-mesh, bands at 7 k-points): 10 s on 16 vCPUs (AMD EPYC).", "r²SCAN single point with independent-particle optics (18 atoms, 72 k-points, 36-point k-mesh for the optics, 106 bands, k·p interpolation between the k-points): 62 s on 4 vCPUs (Intel Xeon).", "r²SCAN single point with independent-particle optics (18 atoms, 72 k-points, 1 k-point for the optics, 40 empty bands): 21 s on 4 vCPUs (Intel Xeon).", "Together these used 8.2 vCPU-minutes."]}}